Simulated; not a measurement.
{"formula": "Cu2MoO4", "space_group": "Fddd", "property": "infrared spectrum", "method": {"name": "r²SCAN, from the harmonic vibrations at Γ and the Born charges", "program": "dft", "known_error": "In our tests of r²SCAN on 200 measured infrared and Raman lines of 41 crystals, half of the frequencies were within 1.6% and nine in ten within 7%, soft ones worst, but no intensity was compared with a measurement."}, "notes": ["By symmetry, the optical modes are 4Ag + 5B1g + 6B2g + 6B3g, seen in Raman spectra alone; 4B1u + 5B2u + 5B3u, seen in infrared spectra alone; and 4Au, seen in neither.", "Only a few kinds of bond are examined in naming a mode's motion, so it may also stretch others.", "The lines are at their harmonic, transverse frequencies. Stability away from Γ wasn't calculated. Intensities are areas, averaged over directions and for a mole of the formula as it's written. A relative one has the largest as 100, and is null where symmetry forbids the line. Brackets give the direction of the field that is absorbed. Only the main shares of the kinetic energy are given.", "The remaining notes are on the crystal's structure and ground state.", "r²SCAN binds monovalent Cu in oxides too weakly against divalent Cu and the metal, by about 0.1 eV for each Cu atom in our test against measurement. So it makes Cu₂O unstable against CuO and Cu, though the real one is stable.", "r²SCAN puts Cu's and Ag's filled d levels too high, so such a compound's gap is typically 0.8 to 1.5 eV too narrow, and can close."], "caution": "Some of these results are doubtful; see the notes after them.", "structure": {"origin_choice": 2, "cell": {"a": 8.917, "b": 9.26, "c": 9.949}, "sites": [["Cu", "16g", 0.125, 0.125, 0.4927], ["Mo", "8a", 0.125, 0.125, 0.125], ["O", "32h", -0.0133, 0.267, 0.4833]], "relaxed_in": "r²SCAN", "starting_structure": "a calculated one from the Open Quantum Materials Database"}, "values": {"infrared_active_lines": 14, "strongest_line_cm-1": 864, "its_intensity_km_per_mol": 1151, "total_intensity_km_per_mol": 3422, "highest_polar_longitudinal_frequency_cm-1": 936, "lines": [{"frequency_cm-1": 17, "symmetry": "B2g", "relative_intensity": null, "raman_active": true, "kinetic_energy": "Cu 70%, Mo 18%"}, {"frequency_cm-1": 22, "symmetry": "B3g", "relative_intensity": null, "raman_active": true, "kinetic_energy": "Cu 78%"}, {"frequency_cm-1": 32, "symmetry": "B1g", "relative_intensity": null, "raman_active": true, "kinetic_energy": "O 99%"}, {"frequency_cm-1": 33, "symmetry": "B2g", "relative_intensity": null, "raman_active": true, "kinetic_energy": "Cu 56%, O 40%"}, {"frequency_cm-1": 39, "symmetry": "B3g", "relative_intensity": null, "raman_active": true, "kinetic_energy": "Cu 50%, O 38%"}, {"frequency_cm-1": 47, "symmetry": "B3u (∥ a)", "relative_intensity": 0, "raman_active": false, "kinetic_energy": "Cu 65%, O 33%"}, {"frequency_cm-1": 54, "symmetry": "B2u (∥ b)", "relative_intensity": 0, "raman_active": false, "kinetic_energy": "Cu 69%, O 28%"}, {"frequency_cm-1": 61, "symmetry": "B1g", "relative_intensity": null, "raman_active": true, "kinetic_energy": "Cu 72%, Mo 16%"}, {"frequency_cm-1": 114, "symmetry": "B2g", "relative_intensity": null, "raman_active": true, "kinetic_energy": "O 51%, Mo 33%, Cu 17%"}, {"frequency_cm-1": 115, "symmetry": "B3g", "relative_intensity": null, "raman_active": true, "kinetic_energy": "O 54%, Mo 31%, Cu 15%"}, {"frequency_cm-1": 115, "symmetry": "B1u (∥ c)", "relative_intensity": 8, "raman_active": false, "kinetic_energy": "Cu 56%, Mo 23%, O 21%"}, {"frequency_cm-1": 121, "symmetry": "Au", "relative_intensity": null, "raman_active": false, "kinetic_energy": "Cu 100%"}, {"frequency_cm-1": 124, "symmetry": "Ag", "relative_intensity": null, "raman_active": true, "kinetic_energy": "Cu 100%"}, {"frequency_cm-1": 126, "symmetry": "B1g", "relative_intensity": null, "raman_active": true, "kinetic_energy": "Mo 44%, Cu 28%, O 28%"}, {"frequency_cm-1": 129, "symmetry": "B3u (∥ a)", "relative_intensity": 2, "raman_active": false, "kinetic_energy": "O 49%, Cu 34%, Mo 17%"}, {"frequency_cm-1": 135, "symmetry": "B2u (∥ b)", "relative_intensity": 2, "raman_active": false, "kinetic_energy": "O 55%, Cu 30%"}, {"frequency_cm-1": 140, "symmetry": "B1u (∥ c)", "relative_intensity": 0, "raman_active": false, "kinetic_energy": "O 100%"}, {"frequency_cm-1": 229, "symmetry": "Ag", "relative_intensity": null, "raman_active": true, "kinetic_energy": "O 100%"}, {"frequency_cm-1": 238, "symmetry": "B3u (∥ a)", "relative_intensity": 3, "raman_active": false, "kinetic_energy": "O 85%"}, {"frequency_cm-1": 239, "symmetry": "B2u (∥ b)", "relative_intensity": 2, "raman_active": false, "kinetic_energy": "O 83%, Mo 16%"}, {"frequency_cm-1": 286, "symmetry": "Au", "relative_intensity": null, "raman_active": false, "kinetic_energy": "O 100%"}, {"frequency_cm-1": 300, "symmetry": "B2g", "relative_intensity": null, "raman_active": true, "kinetic_energy": "O 88%"}, {"frequency_cm-1": 302, "symmetry": "B3g", "relative_intensity": null, "raman_active": true, "kinetic_energy": "O 90%"}, {"frequency_cm-1": 346, "symmetry": "Ag", "relative_intensity": null, "raman_active": true, "kinetic_energy": "O 100%"}, {"frequency_cm-1": 383, "symmetry": "Au", "relative_intensity": null, "raman_active": false, "kinetic_energy": "O 100%"}, {"frequency_cm-1": 398, "symmetry": "B1u (∥ c)", "relative_intensity": 7, "raman_active": false, "kinetic_energy": "O 72%, Mo 28%"}, {"frequency_cm-1": 416, "symmetry": "B2g", "relative_intensity": null, "raman_active": true, "kinetic_energy": "Cu 54%, O 25%, Mo 22%"}, {"frequency_cm-1": 416, "symmetry": "B3g", "relative_intensity": null, "raman_active": true, "kinetic_energy": "Cu 53%, O 25%, Mo 22%"}, {"frequency_cm-1": 422, "symmetry": "B2u (∥ b)", "relative_intensity": 2, "raman_active": false, "kinetic_energy": "Cu 53%, O 27%, Mo 20%"}, {"frequency_cm-1": 422, "symmetry": "B3u (∥ a)", "relative_intensity": 2, "raman_active": false, "kinetic_energy": "Cu 53%, O 26%, Mo 21%"}, {"frequency_cm-1": 435, "symmetry": "B1g", "relative_intensity": null, "raman_active": true, "kinetic_energy": "O 76%, Mo 24%"}, {"frequency_cm-1": 864, "symmetry": "B1u (∥ c)", "relative_intensity": 100, "raman_active": false, "kinetic_energy": "O 85%, Mo 15%", "motion": "stretches Mo–O"}, {"frequency_cm-1": 866, "symmetry": "B1g", "relative_intensity": null, "raman_active": true, "kinetic_energy": "O 85%, Mo 15%", "motion": "stretches Mo–O"}, {"frequency_cm-1": 874, "symmetry": "B3g", "relative_intensity": null, "raman_active": true, "kinetic_energy": "O 84%", "motion": "stretches Mo–O and Cu–O"}, {"frequency_cm-1": 877, "symmetry": "B2g", "relative_intensity": null, "raman_active": true, "kinetic_energy": "O 84%", "motion": "stretches Mo–O and Cu–O"}, {"frequency_cm-1": 890, "symmetry": "B3u (∥ a)", "relative_intensity": 84, "raman_active": false, "kinetic_energy": "O 84%", "motion": "stretches Mo–O and Cu–O"}, {"frequency_cm-1": 890, "symmetry": "B2u (∥ b)", "relative_intensity": 86, "raman_active": false, "kinetic_energy": "O 84%", "motion": "stretches Mo–O and Cu–O"}, {"frequency_cm-1": 921, "symmetry": "Au", "relative_intensity": null, "raman_active": false, "kinetic_energy": "O 100%", "motion": "stretches Mo–O and Cu–O"}, {"frequency_cm-1": 925, "symmetry": "Ag", "relative_intensity": null, "raman_active": true, "kinetic_energy": "O 100%", "motion": "stretches Mo–O and Cu–O"}]}, "ground_state": {"method": "r²SCAN", "program": "dft", "energy_above_hull_meV_per_atom": 52, "magnetic_order": "none"}, "notes_on_the_results": {"notes": ["The second strongest line, at 890 cm⁻¹, is 86% as strong as the strongest, so a small error could make them change places.", "The Born charges, as means over directions and each element's atoms, are 0.85 for Cu, 4.25 for Mo and −1.49 for O. A line's dipole needn't follow from the mean Born charges, since their principal values run from 0.57 to 1.14 for Cu and from −3.28 to −0.53 for O.", "The lowest vibration at Γ, at 17 cm⁻¹, is too near zero to tell whether the crystal would distort.", "The remaining notes are on the crystal's structure and ground state.", "The crystal's relaxation moved far from the starting structure."]}, "run_times": {"this_property": ["r²SCAN DFPT Γ-point phonons, permittivity and Born charges with their ground state (14 atoms, 75 k-points, further k-points of its own for the field's response): 2.5 min on 4 vCPUs (Intel Xeon 6975P-C)."]}}